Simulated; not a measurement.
{"material": "amorphous SiO₂/largely crystalline HfO₂ with an oxide layer of 75% Nb and 25% Mo", "family": "dipole layers between amorphous silica and largely crystalline hafnia", "design": {"dopant": "Mo", "codopant": "Nb", "share": 75}, "added_cations_1e14_per_cm2": {"Mo": 1.81, "Nb": 5.44}, "method": "Learned potentials made this structure. NEP89 quenched the two films, and PET-MAD relaxed them, and then, with every mass set to 25 u, melted the middle of the stack at 5000 K, held it at 3200 K for 4.5 ps, cooled it to 1400 K in 9 ps and then to 100 K, and relaxed it. r²SCAN at 500 eV (PAW, Γ point, dipole correction) then relaxed it for up to 12 steps, towards 0.12 eV/Å. Atoms tagged 0 stayed where the potentials put them, and those tagged 2 moved as one body. The undoped stacks' and crystalline oxides' values were calculated beforehand in the DFT code, with the same PAW files. A threshold shift is the vacuum step of a blank, which is the same stack with a layer of HfO₂, less this stack's.", "check_against_measurements": "This method missed its check: for six elements, differences between mean shifts were 0.32 V off, where 0.25 was allowed and predicting no change gives 0.44. That supports a large change's direction, and not its size. The other quantities are unchecked. No measured shift was compared for Mo. No measured shift was compared for Nb.", "limits": "There is no silicon channel, gate metal or fixed charge, and the layer was put at the interface by hand. The potentials have no explicit long-range electrostatics. PET-MAD's energies favour large dipoles more than r²SCAN's do, so it probably exaggerates differences between layers. The slab's free faces can set its gap. The melt's height is fixed by an assumed volume for each oxide, which the added thickness mostly repeats.", "note": "This is one small glass. Its step scatters from glass to glass by 0.6 to 1.2 V, depending on the layer, so only the mean of many is a prediction. A state's shares are as the DFT code divides it among the atoms, and another division would give other shares.", "zero_of_the_shifts": "The blank only adds HfO₂ to HfO₂, which should shift nothing, yet its vacuum step lies 0.26 ± 0.05 V from that of the stack with no layer, for an unknown cause. So the zero of these shifts is unsure by about that much, and those from the blank were mostly more negative than the measured ones. This layer's mean shift is negative from the blank and positive from the stack with no layer, so the calculation doesn't show which way it moves a threshold.", "threshold_shift_of_all_cells_V": {"mean": -0.178, "standard_error": 0.065, "cells": 124, "mean_from_the_stack_with_no_layer": 0.084}, "r2SCAN": {"vacuum_step_hafnia_less_silica_eV": -1.381, "slab_gap_eV": 2.736, "highest_filled_state_shares": {"O": 0.95, "Si": 0.0, "Hf": 0.04, "Mo": 0.0, "Nb": 0.01}, "lowest_empty_state_shares": {"O": 0.39, "Si": 0.01, "Hf": 0.01, "Mo": 0.56, "Nb": 0.03}, "threshold_shift_V": 0.326, "largest_force_left_eV_per_angstrom": 0.092, "dopants": {"Mo": {"effective_coordination_number": 4.48, "oxygen_bond_angstrom": 1.823, "share_of_its_oxygens_on_Si": 0.22, "share_of_its_oxygens_on_Hf": 0.44}, "Nb": {"effective_coordination_number": 4.3, "oxygen_bond_angstrom": 1.894, "share_of_its_oxygens_on_Si": 0.04, "share_of_its_oxygens_on_Hf": 0.7}}, "Si_O_Si_bridges": 46, "oxygens_on_one_Si": 4, "O_O_bonds": 0}, "structure_from_the_learned_potentials": {"cell_angstrom": [10.5, 10.5, 30.0], "elements": "O Si O O O Si Si Si Si O O Si O O Si O O Si O O O Si O O O O O Si Si Si O O O O O Si O Si O Si O O O Si Si O O O Si Si O O Si O Si O O O O O O Si O O Si O O O O O O Si Hf O O Hf O Hf O Hf O O Hf O Hf O O O O O Hf Hf Hf O O Hf O O O Hf O Hf O Hf O O O O Hf Hf Hf Hf O Hf O O O Hf O O O O O Hf O Hf O O O O Hf O O O O Hf O O O O O Hf O O Mo O O O O Mo Nb O Nb O Nb O O O O Nb O O Nb Nb O O O O O O O O O", "tags": "00010110100001111010110111100011010001011100000110011110100001100101011122221121112222111111222122112222111122111222211221212211111221112122221111111111111111111111111111111", "positions_angstrom": [[9.705, 2.914, 5.232], [5.353, 4.503, 6.643], [2.316, 9.972, 5.757], [6.005, 3.478, 10.536], [0.91, 6.389, 7.572], [8.572, 6.168, 12.133], [4.874, 10.116, 11.536], [0.956, 6.766, 5.973], [0.975, 6.012, 13.409], [6.154, 0.969, 7.838], [7.594, 1.298, 5.67], [10.492, 2.656, 8.382], [0.578, 3.699, 7.287], [7.529, 8.536, 10.236], [4.638, 2.564, 10.838], [1.923, 7.486, 9.989], [2.23, 10.14, 9.976], [9.18, 1.547, 6.008], [5.306, 10.043, 9.971], [6.654, 5.392, 6.263], [0.961, 3.639, 11.766], [2.199, 8.812, 10.91], [1.204, 1.643, 8.76], [0.874, 9.076, 11.868], [7.906, 7.549, 12.653], [4.738, 1.251, 11.839], [8.874, 2.884, 12.267], [7.882, 5.614, 7.269], [3.874, 9.891, 6.293], [2.011, 6.292, 8.758], [10.047, 5.898, 12.676], [6.283, 6.164, 9.897], [5.508, 2.968, 6.126], [2.174, 5.767, 12.32], [10.183, 0.298, 5.659], [0.75, 9.684, 6.222], [4.953, 0.424, 5.59], [7.628, 7.066, 9.58], [9.308, 1.839, 7.607], [2.204, 4.519, 11.257], [10.081, 10.295, 9.924], [3.549, 3.632, 11.369], [0.666, 5.363, 5.15], [6.073, 1.426, 6.272], [3.725, 6.947, 6.456], [9.153, 5.271, 6.424], [5.13, 4.514, 8.264], [2.025, 4.954, 9.673], [10.23, 2.678, 11.406], [10.303, 4.247, 5.965], [4.221, 5.457, 5.998], [9.89, 3.036, 9.843], [0.961, 0.104, 9.12], [8.796, 9.917, 12.173], [6.285, 4.605, 9.39], [3.804, 10.355, 7.857], [0.247, 1.21, 11.885], [2.442, 7.147, 5.52], [4.506, 8.368, 6.218], [0.769, 9.697, 7.855], [0.193, 8.203, 5.756], [7.571, 8.906, 11.838], [6.17, 9.534, 12.315], [7.91, 7.113, 7.919], [4.909, 0.551, 8.807], [0.961, 7.504, 14.079], [7.689, 4.542, 8.49], [4.261, 1.912, 9.409], [3.37, 6.848, 8.052], [3.598, 9.089, 11.751], [8.738, 6.273, 10.503], [10.244, 10.211, 11.535], [0.914, 6.569, 24.411], [0.905, 2.567, 22.843], [0.913, 5.092, 23.028], [4.412, 1.315, 24.424], [1.114, 2.097, 15.788], [0.916, 2.756, 20.638], [2.663, 5.419, 24.844], [0.794, 7.983, 20.629], [7.488, 1.132, 19.766], [0.987, 4.981, 14.64], [6.161, 3.978, 23.317], [6.163, 0.167, 24.85], [0.91, 1.312, 24.423], [7.909, 10.346, 23.029], [5.591, 8.614, 18.708], [2.82, 3.759, 21.198], [2.278, 1.185, 20.832], [0.571, 3.761, 19.003], [2.68, 6.298, 18.165], [4.605, 4.867, 20.445], [7.912, 6.568, 24.414], [4.408, 7.816, 22.836], [0.912, 10.347, 23.022], [3.852, 3.118, 17.545], [2.66, 2.609, 24.798], [7.907, 2.569, 22.838], [6.028, 8.656, 16.341], [7.727, 7.502, 20.762], [6.164, 7.858, 24.791], [7.911, 1.317, 24.422], [4.412, 10.343, 23.035], [2.662, 3.977, 23.322], [3.378, 6.44, 20.34], [8.301, 6.887, 18.857], [6.478, 6.129, 17.262], [4.525, 2.734, 19.54], [6.161, 9.23, 23.319], [9.661, 9.233, 23.308], [6.28, 0.076, 18.588], [0.542, 3.985, 16.233], [6.305, 8.949, 21.236], [4.412, 6.563, 24.419], [2.655, 7.861, 24.789], [9.654, 2.613, 24.8], [7.907, 7.818, 22.829], [9.502, 10.423, 19.476], [2.618, 8.881, 21.243], [9.663, 5.424, 24.842], [4.411, 5.092, 23.028], [5.969, 6.439, 20.649], [9.662, 7.864, 24.779], [4.44, 8.201, 20.519], [4.408, 2.565, 22.838], [2.66, 9.229, 23.314], [4.792, 0.545, 17.343], [2.331, 4.441, 17.056], [9.695, 3.958, 21.174], [7.427, 4.547, 15.301], [9.749, 5.286, 19.39], [9.663, 0.169, 24.839], [6.162, 5.417, 24.842], [9.824, 1.505, 20.687], [3.187, 8.292, 18.7], [7.988, 2.788, 20.702], [2.657, 0.167, 24.842], [4.256, 4.967, 18.488], [7.911, 5.096, 23.026], [0.914, 7.818, 22.825], [6.158, 2.61, 24.793], [9.66, 3.98, 23.323], [6.198, 3.699, 21.259], [9.56, 6.566, 20.987], [8.046, 3.495, 13.866], [4.257, 2.454, 15.666], [2.665, 9.825, 16.456], [6.804, 2.253, 14.21], [7.116, 0.834, 16.706], [5.709, 1.301, 15.657], [7.36, 4.522, 17.217], [10.26, 1.025, 17.97], [0.141, 7.99, 15.717], [3.714, 7.12, 16.526], [4.101, 8.804, 17.092], [4.775, 0.169, 20.172], [9.476, 9.092, 21.132], [0.981, 6.416, 19.347], [9.398, 4.784, 17.164], [1.302, 0.721, 16.976], [6.043, 3.235, 17.281], [8.021, 9.409, 18.406], [7.399, 7.855, 17.289], [4.003, 1.652, 20.948], [7.622, 5.002, 12.764], [0.185, 9.773, 15.933], [9.458, 3.169, 14.817], [7.964, 4.084, 19.142], [2.47, 1.726, 18.069], [0.576, 9.288, 19.162], [1.051, 7.007, 16.907], [8.761, 7.626, 16.013], [5.233, 0.02, 14.689]]}, "structure_after_r2SCAN": {"cell_angstrom": [10.5, 10.5, 30.0], "elements": "O Si O O O Si Si Si Si O O Si O O Si O O Si O O O Si O O O O O Si Si Si O O O O O Si O Si O Si O O O Si Si O O O Si Si O O Si O Si O O O O O O Si O O Si O O O O O O Si Hf O O Hf O Hf O Hf O O Hf O Hf O O O O O Hf Hf Hf O O Hf O O O Hf O Hf O Hf O O O O Hf Hf Hf Hf O Hf O O O Hf O O O O O Hf O Hf O O O O Hf O O O O Hf O O O O O Hf O O Mo O O O O Mo Nb O Nb O Nb O O O O Nb O O Nb Nb O O O O O O O O O", "tags": "00010110100001111010110111100011010001011100000110011110100001100101011122221121112222111111222122112222111122111222211221212211111221112122221111111111111111111111111111111", "positions_angstrom": [[9.705, 2.914, 5.232], [5.353, 4.503, 6.643], [2.316, 9.972, 5.757], [6.065, 3.449, 10.511], [0.91, 6.389, 7.572], [8.725, 6.248, 12.143], [4.896, 10.107, 11.528], [0.956, 6.766, 5.973], [1.176, 6.141, 13.379], [6.154, 0.969, 7.838], [7.594, 1.298, 5.67], [10.492, 2.656, 8.382], [0.578, 3.699, 7.287], [7.562, 8.544, 10.237], [4.7, 2.558, 10.836], [1.911, 7.49, 9.978], [2.242, 10.14, 9.958], [9.18, 1.547, 6.008], [5.318, 10.037, 9.962], [6.654, 5.392, 6.263], [1.082, 3.666, 11.759], [2.205, 8.817, 10.894], [1.204, 1.643, 8.76], [0.865, 9.09, 11.828], [8.031, 7.619, 12.654], [4.789, 1.244, 11.837], [9.064, 2.97, 12.323], [7.882, 5.614, 7.269], [3.874, 9.891, 6.293], [2.011, 6.292, 8.758], [10.208, 6.015, 12.712], [6.341, 6.153, 9.925], [5.508, 2.968, 6.126], [2.315, 5.823, 12.252], [10.183, 0.298, 5.659], [0.75, 9.684, 6.222], [4.953, 0.424, 5.59], [7.675, 7.071, 9.59], [9.308, 1.839, 7.607], [2.311, 4.546, 11.232], [10.082, 10.324, 9.905], [3.651, 3.663, 11.363], [0.666, 5.363, 5.15], [6.073, 1.426, 6.272], [3.725, 6.947, 6.456], [9.153, 5.271, 6.424], [5.13, 4.514, 8.264], [2.083, 4.95, 9.653], [10.35, 2.712, 11.397], [10.303, 4.247, 5.965], [4.221, 5.457, 5.998], [9.944, 3.072, 9.85], [0.97, 0.107, 9.111], [8.802, 10.011, 12.147], [6.298, 4.605, 9.388], [3.804, 10.355, 7.857], [0.338, 1.227, 11.842], [2.442, 7.147, 5.52], [4.506, 8.368, 6.218], [0.769, 9.697, 7.855], [0.193, 8.203, 5.756], [7.616, 8.945, 11.83], [6.184, 9.506, 12.305], [7.91, 7.113, 7.919], [4.909, 0.551, 8.807], [1.27, 7.65, 13.995], [7.689, 4.542, 8.49], [4.268, 1.906, 9.421], [3.37, 6.848, 8.052], [3.606, 9.095, 11.737], [8.829, 6.32, 10.506], [10.261, 10.251, 11.509], [1.382, 6.797, 24.426], [1.373, 2.795, 22.858], [1.382, 5.32, 23.042], [4.88, 1.543, 24.438], [1.576, 2.264, 15.731], [1.394, 2.98, 20.661], [3.131, 5.646, 24.858], [1.266, 8.225, 20.631], [7.975, 1.372, 19.751], [1.274, 5.162, 14.64], [6.629, 4.206, 23.332], [6.632, 0.395, 24.864], [1.378, 1.54, 24.437], [8.378, 10.573, 23.043], [6.051, 8.855, 18.724], [3.291, 3.994, 21.217], [2.767, 1.418, 20.843], [1.057, 4.007, 19.04], [3.119, 6.531, 18.129], [5.064, 5.1, 20.431], [8.38, 6.796, 24.428], [4.876, 8.044, 22.85], [1.38, 10.575, 23.036], [4.26, 3.361, 17.543], [3.128, 2.837, 24.812], [8.375, 2.796, 22.852], [6.498, 8.872, 16.363], [8.196, 7.746, 20.773], [6.632, 8.086, 24.806], [8.379, 1.544, 24.436], [4.881, 10.571, 23.049], [3.13, 4.204, 23.336], [3.828, 6.657, 20.356], [8.761, 7.096, 18.879], [6.919, 6.36, 17.322], [4.95, 2.98, 19.518], [6.629, 9.458, 23.334], [10.129, 9.461, 23.322], [6.751, 0.311, 18.598], [0.942, 4.12, 16.229], [6.776, 9.176, 21.243], [4.88, 6.791, 24.433], [3.123, 8.089, 24.803], [10.122, 2.84, 24.814], [8.375, 8.046, 22.843], [9.97, 10.661, 19.468], [3.09, 9.112, 21.249], [10.131, 5.651, 24.856], [4.879, 5.32, 23.043], [6.434, 6.66, 20.656], [10.13, 8.091, 24.793], [4.899, 8.405, 20.531], [4.876, 2.792, 22.853], [3.128, 9.457, 23.328], [5.203, 0.763, 17.405], [2.735, 4.669, 17.023], [10.162, 4.184, 21.192], [7.857, 4.801, 15.335], [10.219, 5.516, 19.425], [10.131, 0.396, 24.854], [6.63, 5.644, 24.856], [10.306, 1.737, 20.673], [3.66, 8.51, 18.714], [8.458, 3.01, 20.717], [3.125, 0.394, 24.857], [4.681, 5.205, 18.476], [8.379, 5.323, 23.04], [1.382, 8.045, 22.839], [6.627, 2.837, 24.807], [10.128, 4.208, 23.337], [6.637, 3.884, 21.264], [10.031, 6.794, 21.011], [8.378, 3.658, 13.949], [4.679, 2.658, 15.702], [3.116, 10.039, 16.487], [7.138, 2.421, 14.307], [7.531, 1.008, 16.734], [6.089, 1.469, 15.709], [7.8, 4.748, 17.26], [10.689, 1.253, 17.931], [0.576, 8.191, 15.678], [4.183, 7.346, 16.521], [4.567, 9.027, 17.1], [5.29, 0.44, 20.213], [9.946, 9.329, 21.136], [1.422, 6.681, 19.32], [9.841, 4.95, 17.182], [1.749, 0.925, 16.959], [6.497, 3.46, 17.312], [8.487, 9.605, 18.446], [7.857, 8.068, 17.313], [4.486, 1.91, 20.959], [7.813, 5.072, 12.785], [0.638, 9.968, 15.892], [9.816, 3.299, 14.867], [8.422, 4.312, 19.177], [2.874, 1.976, 18.059], [1.056, 9.536, 19.171], [1.531, 7.258, 16.865], [9.217, 7.805, 16.045], [5.576, 0.192, 14.747]]}, "run_times": ["melt and quench of 2 cells with the learned potential PET-MAD, 64 runs (173 atoms): 2,499 to 8,274 s each on 4 vCPUs (AMD EPYC, Intel Xeon).", "r²SCAN relaxation, 127 runs (173 atoms): 129 to 1,338 s each on 16 vCPUs (AMD EPYC, Intel Xeon).", "HSE06 single point, 4 runs (173 atoms): 445 to 1,099 s each on 16 vCPUs (AMD EPYC, Intel Xeon)."]}